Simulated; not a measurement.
{"formula": "LiVSi2O6", "space_group": "C2/c", "property": "barrier to an ion's migration", "of": {"ion": "Li", "charge": 1, "mechanism": "interstitial", "path": "the easiest"}, "method": {"name": "r²SCAN+U (U = 1 eV on V) in a supercell, on paths from nudged elastic bands in the learned potential PET-OMat", "program": "The DFT code, with UPET 0.3.1 and ASE 3.30 for the paths", "known_error": "For insulators' own interstitials we have compared only four barriers with measurements, and plain r²SCAN was 0.2 to 0.4 eV too low for F in three fluorites, and 0.06 for Ag in AgBr; none of those tests was on a magnet."}, "notes": ["The barrier is the least energy, above the lowest form of one isolated interstitial, at which the hops that were found join into an endless path. The energy to make the interstitial, its binding to other defects, and zero-point motion are left out.", "The supercell has 60 atoms and repeats every 8.6 Å, with the crystal's lattice held. The interstitial is made by adding Li⁺, against a uniform background charge, so no polaron goes with it.", "The potential's own figures, the hops' lengths and the size corrections come from structures that the learned potential PET-OMat relaxed and DFT didn't. The potential was trained on PBE, and has no notion of charge.", "Each energy has its own size correction, for the strain between the defect and its periodic copies, which the potential finds in a cell of 300 atoms.", "The search follows a limited number of forms and hops, and can miss a lower path.", "Fixed settings of the search for hops, unless a run says otherwise: BFGS relaxes the defect's forms to 0.015 eV/Å or for 150 steps, whichever comes first. Each hop is first relaxed halfway along, in up to 5 of the roomiest ways past the atoms in between. Only hops that may bear on a barrier, and a few more, get a band, by one of those ways. Another way gets one only if its middle lies below that band's top, so a lower way can be missed. A band starts with 5 to 9 images between its ends, and has springs of 1 eV/Å² and the improved tangent. FIRE moves it to 0.3 eV/Å or for 25 steps, and then, with its top image climbing and looser limits for the others, to 0.04 eV/Å or for 80 steps. A band that passes a resting place is split there. A top image that hasn't settled is then moved on its own, by BFGS. A hop is given up if its ends relax to other places, if over 0.12 eV/Å is left on its top image, or if an atom jumps over 2.2 Å between images. In a larger cell BFGS relaxes each form and saddle to 0.01 eV/Å or for 110 steps, with a saddle kept from moving along its unstable mode, or along its band if none is found. It counts as lost there if its fastest atom's distance to one of its 4 nearest neighbours changes by over 0.3 Å. Any band still running 120 minutes into the search is stopped, and so is any relaxation at 180 minutes.", "Fixed settings of the denser bands in PET-OMat: up to 12 hops that still have no saddle, and may decide the easiest path or the barrier that was asked for, get such bands from two starts, and keep the lower. Those have 7 to 35 images between their ends, whatever number the run has set, and springs of 5 eV/Å². FIRE moves them whole for up to 250 steps, and only then do their top images climb, by BFGS. They are given up 220 minutes into the search, and in this potential the search's other two limits on time are 180 minutes longer than usual.", "Fixed settings of DFT's correction of a hop: it takes up to 10 quasi-Newton steps, which start from the potential's force constants and move no atom over 0.2 Å. They end once the next is predicted to change the energy by under 0.02 eV, or 0.06 after the last that is allowed, and that change is added. A saddle whose first forces reach 0.15 eV/Å (rms) is also tested by a step off it, if any step is left.", "The remaining notes are on the crystal's structure and ground state.", "In our tests on oxides, the gap in r²SCAN with a U missed measured ones by 0.5 eV on average, and was about as often too wide as too narrow.", "r²SCAN+U can choose the wrong magnetic order, or give one to a crystal that really has none."], "caution": "Some of these results are doubtful; see the notes after them.", "structure": {"cell": {"a": 9.647, "b": 8.597, "c": 5.32, "beta": 109.63}, "sites": [["Li", "4e", 0, 0.2402, 0.25], ["V", "4e", 0, 0.5933, 0.25], ["Si", "8f", 0.2025, 0.0909, 0.7289], ["O", "8f", 0.1176, 0.4122, 0.1581], ["O", "8f", 0.1288, 0.2597, 0.6675], ["O", "8f", 0.1444, 0.0007, 0.4425]], "relaxed_in": "r²SCAN+U (U = 1 eV on V)", "starting_structure": "a measured one from the Crystallography Open Database"}, "values": {"barrier_eV": 0.54, "path_crosses_the_crystal": "along c", "hops_calculated_in_DFT": [{"between": "two like forms of the interstitial", "atoms_move_by_Å": [4.9, 1.31, 1.26], "saddle_above_the_lowest_form_eV": 0.54}], "neighbours_of_the_ion_that_moves_farthest": {"at_the_limiting_saddle": "4 O at 1.79 to 1.84 Å and 2 Si at 2.20 Å", "nearest_other_atom_there": "V at 2.59 Å", "nearest_O_there_had_they_not_moved": "1.71 to 1.93 Å"}, "size_correction_in_the_barrier_eV": -0.13, "by_the_learned_potential_alone": {"barrier_eV": 0.68, "energies_along_the_limiting_hop_without_size_correction_eV": [0.0, 0.07, 0.23, 0.59, 0.8, 0.81, 0.81, 0.61, 0.25, 0.07, 0.0], "limiting_hop_bows_by_Å": 0.7}}, "ground_state": {"method": "r²SCAN+U", "program": "dft", "energy_above_hull_meV_per_atom": 0, "magnetic_order": "antiferromagnetic"}, "notes_on_the_results": {"notes": ["As the potential relaxes it, without DFT, the interstitial is a pair of Li atoms 2.47 Å apart, in place of one on a site of Li.", "The supercell's net moment is 0.0 μB with the interstitial at rest, and 0.0 at the saddle. Each was started from one pattern of spins, and other states of the spins or orbitals, which weren't searched, could shift the barrier.", "On the potential's interstitial and saddle, r²SCAN+U found forces of 0.20 eV/Å (rms). Relaxing them in r²SCAN+U moved atoms by up to 0.20 Å. That took 2 steps for the interstitial and 1 step for the saddle.", "Of 7 candidate hops, the potential has a finished band for 4. The search dropped 1 of the 7 beforehand, for lying over about 5 eV halfway or for sliding to another resting place. With no correction for the cell's size, it has the limiting hop's top at 0.81 eV. The lowest hops that this calculation left to the potential are one in which 3 atoms move together, by 3.12, 1.26 and 1.26 Å, with its top at 0.89 eV; one in which 3 atoms move, but not in step, by 4.08, 1.26 and 1.26 Å, at 1.22 eV; one in which 3 atoms move together, by 4.32, 1.31 and 1.26 Å, at 1.22 eV. Those with no finished band include one in which 3 atoms move, by 5.83, 1.31 and 1.26 Å, whose roughly relaxed middle lies at 2.17 eV.", "By the potential alone, on structures that it relaxed and with its size corrections, joining hops into one network in the ac plane takes 0.20 eV more than its own easiest path.", "Joining hops into one network in all three directions takes 0.89 eV, by a calculation that rests partly on structures which only the potential relaxed.", "To the potential this lattice is squeezed, with a mean pressure of 5.3 GPa, which can shift its own values. PET-OMat learned the oxides and fluorides of V with a Hubbard U. PET-OMat takes no spins as input, and learned mostly from parallel ones.", "In the supercell the potential has 0.81 eV for the saddle that limits its own easiest path, and on the same structures, with no atom moved, a second potential, MACE-MPA-0, has 0.74 eV."]}, "run_times": {"this_property": ["The learned potential PET-OMat, relaxations and nudged elastic bands for an interstitial's hops, then single points of the smaller cell in MACE-MPA-0 (61 atoms, at least 4 paths, minima and saddles relaxed again with 301 atoms): 8.2 min on 16 vCPUs (Intel Xeon).", "The learned potential PET-OMat, finite-difference Hessian to precondition DFT's steps, 2 runs (61 atoms): 30 to 46 s each on 4 vCPUs.", "r²SCAN+U single point, 6 runs (61 atoms, 1 k-point, spin-polarised, charged cell): 28 to 70 s each on 4 vCPUs, summing to 4.3 min.", "Together these used 2.6 vCPU-hours."]}}